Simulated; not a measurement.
{"formula": "WPd4", "space_group": "R-3m", "property": "plasma frequency and Fermi velocity", "method": {"name": "r²SCAN", "program": "The DFT code and BoltzTraP2 26.3.1", "known_error": "In our tests on 28 metals, its plasma frequencies missed the measured ones by 13% in the median and were mostly too high, most of all in the magnets Fe and FeSn, at 1.7 and 2.6 times the measured."}, "notes": ["BoltzTraP2 interpolated the bands from 786 irreducible k-points. The sums over the Fermi surface are at 300 K, without spin–orbit coupling. The plasma frequency is Drude's, unscreened. All electrons are taken to have one mean free path λ, which isn't calculated. Correlations that make electrons heavier are left out."], "caution": "The crystal's structure or ground state is in some doubt; see the notes after the results.", "structure": {"cell": {"a": 2.772, "c": 33.911}, "sites": [["W", "3a", 0, 0, 0], ["Pd", "6c", 0, 0, 0.2004], ["Pd", "6c", 0, 0, 0.3984]], "relaxed_in": "r²SCAN", "starting_structure": "a calculated one from the Materials Project"}, "values": {"plasma_frequency_eV": 5.84, "rms_fermi_velocity_1e5_m_per_s": 4.32, "resistivity_times_mean_free_path_1e-16_ohm_m2": 7.45, "lowest_plasma_frequency_eV": 3.59, "highest_plasma_frequency_eV": 6.69, "resistivity_times_mean_free_path_along_best_axis_1e-16_ohm_m2": 5.73, "resistivity_times_mean_free_path_along_worst_axis_1e-16_ohm_m2": 18.8}, "ground_state": {"method": "r²SCAN", "program": "dft", "energy_above_hull_meV_per_atom": 102, "magnetic_order": "none"}, "notes_on_the_results": {"notes": ["The plasma frequency is 6.69 eV in the ab plane and 3.59 along c, with a root mean square of 5.84. On their own k-mesh, these sums have 1.05 states per eV and atom at the Fermi level.", "The resistivity times λ is 5.73 × 10⁻¹⁶ Ω m² in the ab plane and 18.8 along c, with a harmonic mean of 7.45.", "The remaining notes are on the crystal's structure and ground state.", "Another structure of this formula, one built by analogy with a form of WNi₄, in space group I4/m, lies 77 meV per atom below the crystal."]}, "run_times": {"this_property": ["r²SCAN single point with band energies, 4 runs (5 atoms, 675 k-points): from 14 s (bands at 132 k-points) to 23 s (bands at 320 k-points) on 4 vCPUs (AMD EPYC), summing to 79 s.", "r²SCAN single point with band energies (5 atoms, 675 k-points, bands at 786 k-points): 9 s on 16 vCPUs (AMD EPYC).", "BoltzTraP2, band interpolation and Boltzmann transport, 3 runs (5 atoms, 10 bands): from 14 s (299 irreducible k-points) to 20 s (786 irreducible k-points) on 4 vCPUs (Intel Xeon), summing to 49 s.", "Together these used 11 vCPU-minutes."]}}